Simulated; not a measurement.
{"formula": "MnSi", "space_group": "P2_13", "property": "dilute substitutional solute", "of": {"solute": "C", "on_the_site_of": "Si"}, "method": {"name": "r²SCAN supercell, relaxed in a fixed cell and corrected for its strain", "program": "dft", "known_error": "In pure non-magnetic metals, plain r²SCAN missed 22 measured heats of solution by 0.13 eV on average and up to 0.5, 32 changes of volume by 0.6 Å³ and up to 3.8, with transition metals' the worst, and 18 bindings with a vacancy by 0.07 eV and up to 0.2, and all three heats at saturation were 0.3 to 0.7 eV too high; no compound was checked; no magnet was checked in this functional."}, "notes": ["One atom of C took the place of one of Si in a ferromagnetic supercell of 72 atoms that repeats every 10.2 Å, and the atoms were relaxed in the fixed cell.", "The remaining notes are on the crystal's structure and ground state.", "r²SCAN can give a metal moments that are too large, or that the real one lacks, and can choose the wrong order."], "values": {"replaces": "Si", "heat_of_solution_from_its_element_eV": 2.99, "chemical_potential_of_the_replaced_atom_for_that_heat_from_its_element_eV": -0.14, "heat_of_solution_at_saturation_eV": 3.45, "change_of_volume_Å3_per_solute_atom": -5.7, "solute_moment_μB": -0.3}, "structure": {"cell": {"a": 4.557}, "sites": [["Mn", "4a", 0.1109, 0.1109, 0.1109], ["Si", "4a", 0.4047, 0.4047, 0.4047]], "relaxed_in": "r²SCAN", "starting_structure": "a measured one from the Crystallography Open Database"}, "ground_state": {"method": "r²SCAN", "program": "dft", "energy_above_hull_meV_per_atom": 0, "magnetic_order": "ferromagnetic"}, "notes_on_the_results": {"notes": ["Its heat of solution on Si is 2.99 eV, counted from graphite (space group P6_3/mmc). That is for the growth of the host that favours the solute most, with a chemical potential, counted from the element at 0 K, of −0.14 eV for Si, in equilibrium with solid Mn₅Si₃ from the Materials Project. At saturation the heat on Si is 3.45 eV, with chemical potentials, counted from the elements at 0 K, of −0.45 eV for C and −0.14 eV for Si, in equilibrium with solid Mn₅Si₃ from the Materials Project and solid SiC from the Materials Project. The higher the heat at saturation, the less dissolves there. The other elements' sites weren't calculated, and may be cheaper.", "Relaxing moves the nearest atoms: 7 Mn by 0.07 to 0.29 Å inwards. The C ends 0.08 Å off the site, and as nearest neighbours has 7 Mn at 2.11 to 2.50 Å. By the cell's stress and the host's bulk modulus, each atom of C would shrink the crystal by 5.7 Å³, or 48% of a mean atom's volume. For the fixed cell's strain, 0.01 eV has been taken off its energy there. The C has a moment of 0.30 μB, against the host's. It changes the crystal's net moment by +0.07 μB.", "No site between the atoms was calculated, and C usually prefers one in a metal. The cell was relaxed again after the C had been pushed 0.3 Å off its place, so that no symmetry could hold it. That gained no more than 0.02 eV. A lower form may still have been missed. Zero-point motion and the entropy of vibrations are left out."]}, "run_times": {"this_property": ["Choice of a supercell: 3 s on 16 vCPUs (AMD EPYC).", "r²SCAN single point, 3 runs (8 atoms, 1,458 k-points, spin-polarised): 27 to 28 s each on 4 vCPUs (AMD EPYC), summing to 83 s.", "r²SCAN single point (72 atoms, 162 k-points, spin-polarised): 13 min on 16 vCPUs (AMD EPYC).", "r²SCAN relaxation in a fixed cell, 3 runs (72 atoms, 3×3×3 k-mesh, spin-polarised): from 3.6 min (4 steps) to 6.0 min (6 steps) on 16 vCPUs (AMD EPYC), summing to 15 min.", "Together these used 7.4 vCPU-hours.", "Its runs, timed or not, include those on the perfect crystal, but not any shared ones behind its elements' energies and its competing phases."]}}